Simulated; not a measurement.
{"formula": "Ca2PdPt3Sb4", "space_group": "P-4m2", "property": "band gap", "method": {"name": "HSE06, without phonons or spin–orbit coupling, but for the values that name the coupling", "program": "dft", "known_error": "In our tests HSE06 closed several narrow gaps, of up to 0.3 eV, and an optical one of 0.75 eV. A zero can also be false where the real crystal has a lower symmetry."}, "structure": {"cell": {"a": 4.597, "c": 10.727}, "sites": [["Ca", "2g", 0, 0.5, 0.2317], ["Pd", "1a", 0, 0, 0], ["Pt", "1b", 0.5, 0.5, 0], ["Pt", "2g", 0, 0.5, 0.6291], ["Sb", "1c", 0.5, 0.5, 0.5], ["Sb", "1d", 0, 0, 0.5], ["Sb", "2g", 0, 0.5, 0.8705]], "relaxed_in": "r²SCAN", "starting_structure": "a calculated one from the Alexandria database"}, "values": {"band_gap_eV": 0.0, "band_gap_with_spin_orbit_eV": 0.0}, "ground_state": {"method": "r²SCAN", "program": "dft", "energy_above_hull_meV_per_atom": 72, "band_gap_eV": 0.0, "band_gap_with_spin_orbit_eV": 0.0, "magnetic_order": "none"}, "notes_on_the_results": {"notes": ["When HSE06 is made self-consistent with spin–orbit coupling, there is still no gap."]}, "run_times": {"this_property": ["HSE06 single point with band energies (10 atoms, 64 k-points, bands at 3 k-points): 24 s on 16 vCPUs (AMD EPYC).", "r²SCAN+SOC single point with band energies (10 atoms, 147 k-points, with a search for the band edges over many further k-points): 62 s on 16 vCPUs (Intel Xeon).", "HSE06+SOC single point with band energies (10 atoms, 64 k-points, bands at 2 k-points): 3.6 min on 32 vCPUs (Intel Xeon).", "Together these used 2.3 vCPU-hours."]}}